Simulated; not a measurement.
{"formula": "CuCd2(AsO4)2", "space_group": "P-1", "property": "relaxed structure and formation energy", "method": {"name": "r²SCAN", "program": "dft", "known_error": "On oxides and halides in our tests, it missed measured formation enthalpies by 0.07 eV per atom and volumes by 1% on average. Its competing phases and elements may have used any of our builds. Put on one zero, their energies agreed within 0.13 meV per atom in nine of ten, but about one magnetic run in fifty ended in another state."}, "notes": ["The hull is built from a list of measured and predicted phases of these elements, in the same method. Most of those were relaxed by a learned potential and then loosely by DFT, which in a few left the potential's cell as it was.", "In our tests the cohesive energies of 22 transition metals missed by 0.4 eV per atom on average, and a compound carries its elements' errors in proportion.", "A label such as O1 counts that element's sites, in the structure's order.", "The formation energy is relative to fcc Cu, hcp Cd, black As (not its usual form) and O₂ molecules.", "Our list of phases has no other structure of this formula, so none was compared.", "Its gap is called direct or indirect in the zone of the magnetic cell, which is twice as large as the crystal's primitive cell and folds its bands.", "r²SCAN can choose the wrong magnetic order, or give one to a crystal that really has none."], "caution": "Some of these results are doubtful; see the notes after them.", "structure": {"cell": {"a": 4.937, "b": 5.744, "c": 6.994, "alpha": 72.07, "beta": 85.63, "gamma": 70.07}, "sites": [["Cu", "1a", 0, 0, 0], ["Cd", "2i", 0.2832, 0.2694, 0.3125], ["As", "2i", 0.3779, 0.3197, 0.7856], ["O", "2i", 0.197, 0.6309, 0.6659], ["O", "2i", 0.2293, 0.2079, 0.0087], ["O", "2i", 0.2876, 0.6841, 0.1625], ["O", "2i", 0.3816, 0.1262, 0.6454]], "relaxed_in": "r²SCAN", "before_relaxation": {"source": "a calculated one from the Open Quantum Materials Database", "space_group": "P-1", "cell": {"a": 4.858, "b": 5.735, "c": 6.93, "alpha": 72.5, "beta": 83.61, "gamma": 70.2}, "sites": [["Cu", "1a", 0, 0, 0], ["Cd", "2i", 0.2831, 0.2712, 0.3227], ["As", "2i", 0.3783, 0.3173, 0.7887], ["O", "2i", 0.2109, 0.6307, 0.6583], ["O", "2i", 0.2207, 0.2123, 0.0211], ["O", "2i", 0.2762, 0.6874, 0.1649], ["O", "2i", 0.3627, 0.1138, 0.6551]]}}, "values": {"formation_energy_eV_per_atom": -1.329, "energy_above_hull_meV_per_atom": 0, "cohesive_energy_eV_per_atom": 3.98, "band_gap_eV": 1.89, "gap_is_direct": true, "least_direct_gap_eV": 1.89, "density_g_per_cm3": 5.3, "volume_Å3_per_atom": 13.64, "magnetic_order": "antiferromagnetic", "kind_of_order_is_decided_in_this_method": true, "net_moment_μB_per_formula_unit": 0.0, "dimensions_of_bonding": 3, "is_polar": false, "nearest_neighbours_Å": {"As–O": 1.67, "Cu–O": 1.92, "Cd–O": 2.25}, "neighbours": {"Cu": "4 O (2 at 1.92 and 2 at 1.95 Å) [CuO₄ square]", "Cd": "6 O (5 at 2.25 to 2.31 and 1 at 2.84 Å)", "As": "4 O (1 at 1.67, 1 at 1.69 and 2 at 1.71 Å) [AsO₄ tetrahedron, angles 105 to 114°]", "O1": "1 As at 1.67 Å and 2 Cd at 2.25 and 2.84 Å", "O2 and O3": "1 As at 1.71 Å, 1 Cu at 1.92 to 1.95 Å (As–O–Cu 114 to 121°) and 1 Cd at 2.30 to 2.31 Å", "O4": "1 As at 1.69 Å and 2 Cd at 2.25 and 2.26 Å"}, "shortest_distances_of_other_pairs_Å": {"Cd–Cd": 3.52, "Cu–Cd": 3.63}, "lowest_mixture_of_other_formulas": [{"formula": "Cd2As2O7", "space_group": "P-1", "share_of_atoms": 0.846, "formation_energy_eV_per_atom": -1.427, "structure_is_by_analogy": true}, {"formula": "CuO", "space_group": "C2/c", "share_of_atoms": 0.154, "formation_energy_eV_per_atom": -0.771, "structure_is_from": "the Materials Project"}], "energy_above_that_mixture_meV_per_atom": -3}, "notes_on_the_results": {"notes": ["DFT reaches this structure both by itself and after a learned potential has taken the relaxation's first steps. No distortion of lower symmetry was looked for, except any that an order of spins or orbitals brings, so the crystal may be unstable against one.", "Through its 4 O, Cu shares corners with 4 Cd and 4 As. Through its 6 O, Cd shares edges with 1 Cd and 1 As, and corners with 2 Cu, 2 Cd (Cd–O–Cd 152°) and 4 As. Through its 4 O, As shares an edge with 1 Cd, and corners with 2 Cu and 4 Cd.", "The Cd₂As₂O₇ in the mixture lies 7 meV per atom below a measured form, which is in space group C2/m (COD 2200093).", "Without a U, the gap in r²SCAN of a compound with moments on an open d shell can be several times too narrow."]}, "run_times": {"relaxation_and_ground_state": ["The learned potential PET-MAD, first guess at the structure, which DFT may not use (13 atoms): 11 s on 4 vCPUs (AMD EPYC).", "r²SCAN single point, 7 runs (13 atoms): from 10 s (40 k-points, light settings) to 30 s (60 k-points, spin-polarised) on 4 vCPUs (Intel Xeon), summing to 2.2 min.", "r²SCAN single point, 9 runs (spin-polarised): from 6 s (26 atoms, 24 k-points, light settings) to 33 s (26 atoms, 120 k-points) on 16 vCPUs (Intel Xeon), summing to 2.0 min.", "r²SCAN relaxation, 2 runs (13 atoms, spin-polarised): 12 s (40 k-points, 7 steps) and 16 s (60 k-points, 6 steps) on 16 vCPUs (Intel Xeon).", "r²SCAN single point with band energies, 2 runs (26 atoms, 120 k-points, spin-polarised): 61 s (bands at 46 k-points) and 63 s (bands at 116 k-points) on 16 vCPUs (Intel Xeon).", "Together these used 82 vCPU-minutes."]}}